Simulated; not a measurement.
{"formula": "Ca3SiO", "space_group": "Imma", "property": "vacancy", "of": {"defect": "Si vacancy", "charge": 0}, "method": {"name": "r²SCAN supercell, relaxed in a fixed cell", "program": "dft", "known_error": "In 25 pure metals the vacancy's energy was 0.3 eV from the measured one on average and up to 1.1 eV off, and five vacancies other than O's in compounds with a gap were 0.2 to 1.1 eV too low; no alloy or metallic compound was checked, and of magnetic compounds only two oxides, whose O vacancies were 0.3 and 0.9 eV too high."}, "notes": ["It is in a supercell of 60 atoms that repeats every 11.5 Å.", "In the compound the chemical potential of Si is at most its element's, and wherever it is lower, the vacancy costs less by as much.", "This functional tends to spread electrons that may really be localised, with a distortion and a deep level, and no starting structure was made to localise one.", "Only the neutral defect was calculated, though in a crystal with a gap a charged one may cost less.", "The remaining notes are on the crystal's structure and ground state.", "A measured crystal that otherwise matches it is reported with a distortion to a lower symmetry, which the calculated one lacks."], "caution": "Some of these results are doubtful; see the notes after them.", "values": {"formation_energy_with_its_atom_put_in_its_element_eV": 3.06, "the_same_with_no_atom_moved_eV": 3.49, "element_as": "Si (space group Fd-3m)", "change_of_net_moment_muB": 0.0}, "structure": {"cell": {"a": 6.637, "b": 9.388, "c": 6.66}, "sites": [["Ca", "4e", 0, 0.25, 0.0368], ["Ca", "8g", 0.25, 0.5185, 0.25], ["Si", "4e", 0, 0.25, 0.5011], ["O", "4a", 0, 0, 0]], "relaxed_in": "r²SCAN", "starting_structure": "a calculated one from the Materials Project"}, "ground_state": {"method": "r²SCAN", "program": "dft", "energy_above_hull_meV_per_atom": 0, "magnetic_order": "none"}, "notes_on_the_results": {"notes": ["Relaxing moves the nearest atoms: 12 Ca by 0.09 Å outwards on average.", "The crystal's gap in r²SCAN is 0.30 eV, and the vacancy leaves 2.0 electrons in the conduction band or near it. Electrons or holes crowd the band of so small a cell, and an estimate of that, 0.63 eV, has been taken off the energy. Even so, the vacancy's energy can lie 0.5 eV from a lone one's.", "A learned potential (PET-OMat) gave DFT its first guess, and found no other low minimum by pushing the atoms around this vacancy.", "The remaining notes are on the crystal's structure and ground state.", "In r²SCAN, a gap as narrow as this crystal's is often half the real one, or less."]}, "run_times": {"this_property": ["The learned potential PET-OMat, relaxations of a supercell with a vacancy (59 atoms, 1 defect position): 24 s on 16 vCPUs (Intel Xeon).", "r²SCAN relaxation in a fixed cell, 3 runs (8 k-points): from 69 s (60 atoms, 3 steps) to 5.1 min (59 atoms, spin-polarised, 9 steps) on 16 vCPUs, summing to 9.0 min.", "r²SCAN single point, 4 runs (59 atoms): from 15 s (8 k-points) to 73 s (8 k-points, spin-polarised) on 16 vCPUs (AMD EPYC), summing to 3.4 min.", "r²SCAN single point, 2 runs (10 atoms): 4 s (48 k-points) and 7 s (192 k-points) on 4 vCPUs (AMD EPYC).", "Together these used 3.4 vCPU-hours.", "Its runs, timed or not, include those on the perfect crystal, but not any shared ones behind its element's energy."]}}